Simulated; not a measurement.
{"formula": "Li6CeU2N6", "space_group": "P-3", "property": "Bader charges", "method": {"name": "r²SCAN, with Bader's analysis of the density", "program": "our DFT code", "known_error": "In our tests on over 100 crystals, our DFT code's and VASP's mean charges of an element differed by 0.01 e in the median, and by about 0.3 e at most, in perchlorates, where our DFT code's match a calculation with all the electrons."}, "notes": ["A Bader charge is not an oxidation state: in a salt it's usually smaller, and in an alloy it also counts how the atoms share the space.", "Our own script averages the atoms' charges, and gives any maximum of the density on a bond between two like atoms of a non-metal or metalloid to those atoms.", "Electrons between the atoms, as in an electride, count as an atom's unless the density has a maximum there.", "The values leave out spin–orbit coupling.", "The remaining notes are on the crystal's structure and ground state.", "r²SCAN leaves the 4f electron of trivalent Ce at the Fermi level, which can make an insulator a metal. A partly filled 4f shell has several states in r²SCAN, and a calculation can end in one that is up to 0.1 eV per atom above the lowest.", "A partly filled 5f shell has several states in r²SCAN, and a calculation can end in one that is up to 0.1 eV per atom above the lowest, with another gap and another ranking of the magnetic orders. In our tests, r²SCAN's volumes for metals with moments on uranium ran from 4% too small to 7% too large. In our tests against measurement, r²SCAN bound U₂N₃ too strongly, by 0.12 to 0.15 eV per atom, though it had UN's formation energy right.", "DFT can miss strong correlation in the 5f bands of uranium, so the real states at the Fermi level may be quite different.", "r²SCAN can give a metal moments that are too large, or that the real one lacks, and can choose the wrong order."], "caution": "The crystal's structure or ground state is in some doubt; see the notes after the results.", "values": {"mean_charges_e": {"Li": 0.85, "Ce": 1.82, "U": 2.21, "N": -1.89}, "mean_basin_volumes_Å3": {"Li": 3.2, "Ce": 18.5, "U": 17.2, "N": 18.0}}, "structure": {"cell": {"a": 6.191, "c": 5.432}, "sites": [["Li", "6g", 0.0595, 0.3734, 0.4052], ["Ce", "1a", 0, 0, 0], ["U", "2d", "1/3", "2/3", 0.9778], ["N", "6g", 0.0104, 0.6489, 0.2245]], "relaxed_in": "r²SCAN", "starting_structure": "a calculated one, made by putting other elements into a structure from the Materials Project or the Crystallography Open Database and relaxing it with the learned potential PET-OMat"}, "ground_state": {"method": "r²SCAN", "program": "our DFT code", "energy_above_hull_meV_per_atom": 2, "magnetic_order": "ferromagnetic", "kind_of_order_is_decided_in_this_method": false}, "notes_on_the_results": {"notes": ["The remaining notes are on the crystal's structure and ground state.", "The ground state's moments on uranium are the spins alone, without the orbital moments that spin–orbit coupling brings. The real moments on uranium, and their order, may be quite different, and in many such metals they vanish.", "The magnetic order is undecided, since the lowest states are too close to rank with confidence."]}, "run_times": {"this_property": ["Our DFT code, r²SCAN single point with Bader charges (15 atoms, 576 k-points, spin-polarised): 72 s on 16 vCPUs (AMD EPYC)."]}}